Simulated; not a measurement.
{"formula": "KCeZnTe3", "space_group": "Cmcm", "property": "magnetic ordering temperature, exchange couplings and magnons", "method": {"name": "r²SCAN linear response, with a classical Monte Carlo", "program": "The DFT code and UppASD 6.0.2", "known_error": "Our tests had too few crystals with such spins to give its error."}, "notes": ["These values belong to the calculated collinear order, which may well not be the real one, and another order would have others.", "The spins are turned slightly, with all the electrons free to relax, and the energy is mapped on E = −Σ J e·e over pairs of unit vectors, so a positive J favours parallel spins.", "The response is on a k-mesh of 24 points, with 252 empty bands and a smearing of 0.05 eV.", "The Curie–Weiss temperature is much rougher than an ordering temperature, and can have the wrong sign where couplings compete.", "With the same couplings, quantum spins S would have mean-field and Curie–Weiss temperatures (S + 1)/S times as large as these classical ones.", "The remaining notes are on the crystal's structure and ground state.", "r²SCAN leaves the 4f electron of trivalent Ce at the Fermi level, which can make an insulator a metal. A partly filled 4f shell has several states in r²SCAN, and a calculation can end in one that is up to 0.1 eV per atom above the lowest.", "r²SCAN+rVV10 can choose the wrong magnetic order, or give one to a crystal that really has none."], "caution": "Some of these results are doubtful; see the notes after them.", "structure": {"cell": {"a": 4.48, "b": 15.273, "c": 11.999}, "sites": [["K", "4c", 0, 0.251, 0.25], ["Ce", "4a", 0, 0, 0], ["Zn", "4c", 0, 0.5383, 0.25], ["Te", "4c", 0, 0.9307, 0.25], ["Te", "8f", 0, 0.363, 0.5698]], "relaxed_in": "r²SCAN+rVV10", "starting_structure": "a calculated one from the Open Quantum Materials Database"}, "values": {"neel_temperature_K": null}, "ground_state": {"method": "r²SCAN+rVV10", "program": "dft", "energy_above_hull_meV_per_atom": 20, "magnetic_order": "antiferromagnetic", "kind_of_order_is_decided_in_this_method": false}, "notes_on_the_results": {"notes": ["Because of the f moments of Ce, none of the figures below is given as a value.", "In this calculation it is an insulator. Its spins are Ce 1.01 μB, with what they induce around them. Spin–orbit coupling is left out, and the functional describes the f moments of Ce badly, so what follows may be far from the truth.", "The chief couplings in meV, each with the first atom's number of such neighbours and how their spins lie: Ce–Ce −0.46 (2 at 4.48 Å, opposed), −0.33 (2 at 6.00 Å, opposed), −0.08 (2 at 8.96 Å, parallel).", "All of one atom's couplings add up to: Ce +1.42 meV. In such a sum each counts as positive where it favours this order. The model fades them out between 7 and 14 Å, and each sum is of the faded ones, though the chief couplings are given whole. In the model, parallel spins lie 1.6 meV per spin above this order, with the structure held.", "This order isn't quite stable in the model, but cooling it in UppASD finds nothing that is lower by a thousandth of its energy.", "In a classical Monte Carlo (UppASD) it orders at 1.9 K, against 5.5 K in mean field. In two directions or three the order has next to no stiffness against a slow twist, since its couplings are weak there, or cancel. The Monte Carlo's figure then rests on what little holds the order together, and on the shape of the sample that was simulated, so it isn't given as a value. Whether and where the real crystal orders would also depend on quantum fluctuations and on the anisotropy, which is left out. The Curie–Weiss temperature is −6.9 K for these classical spins.", "Magnons, by UppASD's linear spin-wave theory without anisotropy: their band is 3.0 meV wide, and long waves travel at 1.8 km/s in the fastest direction. The long waves' speed in the slowest direction couldn't be settled.", "In our tests this response put near neighbours' couplings up to about 4 meV too far in favour of the order that it started from. With couplings as weak as these, that can decide whether the order is stable, and raise its temperature and its magnons' energies and speeds.", "The remaining notes are on the crystal's structure and ground state.", "The magnetic order is undecided, since the states that were compared may fill their orbitals differently.", "Beside the open 4f shell of trivalent Ce, the gap in r²SCAN+rVV10 usually opens at the 4f levels, and one of this size was typically a third of HSE06's in our tests."]}, "run_times": {"this_property": ["r²SCAN single point (24 atoms, 20 k-points, spin-polarised, light settings): 34 s on 16 vCPUs (Intel Xeon).", "r²SCAN single point with exchange couplings (24 atoms, 24 k-points, spin-polarised): 7.2 min on 32 vCPUs (Intel Xeon).", "UppASD, classical Heisenberg Monte Carlo temperature scan with the model's ground state and spin waves (4 spins and 100 couplings per cell, supercells of some thousands of spins): 34 s on 16 vCPUs (AMD EPYC).", "Together these used 4.2 vCPU-hours."]}}